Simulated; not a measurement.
{"formula": "Cu2WS4", "space_group": "I-42m", "property": "point defect", "of": {"defect": "W vacancy"}, "method": {"name": "HSE06 supercell at one k-point, with the atoms held where r²SCAN+rVV10 left them after a search in PBEsol, and corrected for its size", "program": "VASP 6.6.1, with our DFT code for the band gap and the permittivities, and pydefect 0.10.1 for the correction"}, "notes": ["Charges from +2 to −6 were calculated, in a supercell of 56 atoms whose images lie 10.8 Å apart. There, at one mean-value k-point, away from Γ, VASP relaxed 55 defect structures with PBEsol, and then, with r²SCAN+rVV10, the best at each charge that the defect held. A relaxation stops, often at its first step in the second functional, once it is predicted to gain under 4 meV more in the first or 8 meV in the second, and that gain is counted. One that runs out of steps may have up to 50 meV left. The size correction (after Kumagai and Oba) uses a static permittivity of 5.0 to 7.5 by axis.", "The remaining notes are on the crystal's structure and ground state.", "r²SCAN+rVV10 puts Cu's and Ag's filled d levels too high, so such a compound's gap is typically 0.6 to 1.1 eV too narrow, and can close."], "caution": "Some of these results are doubtful; see the notes after them.", "structure": {"cell": {"a": 5.393, "c": 10.119}, "sites": [["Cu", "4c", 0, 0.5, 0], ["W", "2a", 0, 0, 0], ["S", "8i", 0.239, 0.239, 0.1274]], "relaxed_in": "r²SCAN+rVV10", "starting_structure": "a measured one from the Crystallography Open Database"}, "values": {"host_band_gap_eV": 2.33, "stable_charges": [0, -1, -2], "transition_levels": [{"charges": "0/-1", "above_valence_band_eV": 2.02, "below_conduction_band_eV": 0.31}, {"charges": "-1/-2", "above_valence_band_eV": 2.28, "below_conduction_band_eV": 0.05}]}, "ground_state": {"method": "r²SCAN+rVV10", "program": "our DFT code", "energy_above_hull_meV_per_atom": 39, "magnetic_order": "none"}, "repeats": [{"of": "the study of a defect in HSE06", "report": ["Our DFT code repeated one HSE06 run for each charge that counts, on the structure that was picked from VASP's runs, with its own PAW files. Counting from the valence-band top, it has (0/−1) at 1.95 eV (2.02 eV); (−1/−2) at 2.26 eV (2.28 eV). VASP's values are in brackets. The gap, the step from the supercell's k-point to the true valence-band top and the permittivity weren't repeated. Our DFT code's orbitals weren't examined, so VASP's runs decide which states count.", "VASP finds no donor level, and the states that our DFT code repeated give none."], "run_times": {"this_calculation": ["Our DFT code, HSE06 single point, 6 runs (1 k-point): from 49 s (55 atoms) to 2.6 min (55 atoms, spin-polarised, charged cell) on 16 vCPUs, summing to 12 min.", "pydefect, finite-size charge corrections, 4 runs: 2 s each on 4 vCPUs (AMD EPYC), summing to 8 s.", "Our DFT code, r²SCAN+rVV10 single point with band energies (7 atoms, 147 k-points, bands at 26 k-points): 9 s on 4 vCPUs (AMD EPYC).", "Together these used 3.1 vCPU-hours."]}}], "notes_on_the_results": {"notes": ["VASP then ran HSE06 on five of the defect's structures and on the perfect cell, with the atoms held. Those are the states that were stable in r²SCAN or might become so, and the hybrid hasn't tested any other charge. The valence-band top is the perfect cell's highest level, moved by r²SCAN's step from its k-point to the true top, and the gap of 2.3 eV is HSE06's by our DFT code. These values leave out spin–orbit coupling, which narrows the ground state's gap by 0.02 eV.", "As the Fermi level rises through the gap, the defect's charge goes from 0 to −1, then −2. (0/−1) lies 2.02 eV above the valence-band top and 0.31 eV below the conduction-band bottom. (−1/−2) lies 2.28 eV above the valence-band top and 0.05 eV below the conduction-band bottom. No positive state was found to be stable in the gap (though the crossing (+1/0) lies only 0.04 eV inside the valence band).", "Counting from the valence-band top, the study from r²SCAN+rVV10's energies, in the same gap, has (+1/0) at 0.34 eV; (0/−1) at 1.58 eV; (−1/−2) at 2.26 eV. Not all of that study's levels are settled.", "At a charge of −2, its 4 nearest S (at first 2.23 Å away) move about 0.4 Å inwards, and its 4 nearest Cu (at first 2.70 Å away) move about 0.25 Å inwards, and 4 atoms have between them formed 2 S–S bonds of 2.13 Å. At a charge of −1, with one unpaired electron and 80% of the atoms' spin on four S and four Cu, its 4 nearest S (at first 2.23 Å away) move about 0.45 Å inwards, and its 4 nearest Cu (at first 2.70 Å away) move about 0.2 Å inwards, and 4 atoms have between them formed 2 S–S bonds of 2.08 Å. At a charge of 0, one S atom nearby moves 2.1 Å, into the empty site, and then has 3 S at 2.07 Å.", "At a charge of −4 or above, the vacancy's holes can bond the anions around it in many ways. So further starting structures brought those anions together, or moved one towards the empty site. The most promising new structures, if any, were also relaxed in r²SCAN+rVV10, and count where it finds them clearly lower. A still lower one isn't ruled out. That near the conduction-band bottom, and at so high a charge, (−1/−2) may not lie in the gap at all, given the error of the correction for the cell's size.", "At a charge of 0 it has in effect become S on W's site beside a vacancy of S. No barrier to that change was calculated, so a plain vacancy may persist, with other levels. Only the nearest neighbours are listed, so longer bonds may be left out."], "on_the_method": {"known_error": "This sort of defect wasn't checked systematically, but donors' levels deeper than 0.1 eV were 0.3 eV from measured ones on average, and anion vacancies' 0.5 eV."}}, "run_times": {"this_property": ["Our DFT code, r²SCAN single point, 2 runs (7 atoms): 7 s (75 k-points) and 10 s (245 k-points) on 4 vCPUs (AMD EPYC).", "Our DFT code, r²SCAN single point with band energies, 3 runs (7 atoms, 75 k-points): from 9 s (bands at 12 k-points) to 14 s (bands at 63 k-points) on 4 vCPUs (AMD EPYC), summing to 34 s.", "Our DFT code, HSE06 single point with band energies (7 atoms, 75 k-points, bands at 5 k-points): 45 s on 16 vCPUs (AMD EPYC).", "Our DFT code, r²SCAN single point with band energies (7 atoms, 147 k-points, bands at 4 k-points): 9 s on 4 vCPUs (AMD EPYC).", "Our DFT code, r²SCAN DFPT Γ-point phonons, permittivity and Born charges with their ground state (7 atoms, 5×5×5 k-mesh, further k-points of its own for the field's response): 22 s on 16 vCPUs (AMD EPYC).", "pydefect, finite-size charge corrections, 70 runs: 2 to 4 s each on 4 vCPUs (AMD EPYC), summing to 3.1 min.", "Its runs, timed or not, include those on the perfect crystal, and the semilocal search for the defect's structures."]}}